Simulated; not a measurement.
{"formula": "Mg14GaAl", "space_group": "P-6m2", "property": "relaxed structure and formation energy", "method": {"name": "r²SCAN", "program": "dft", "known_error": "On alloys and other crystals with few anions or none in our tests, it missed measured formation enthalpies by 0.05 eV per atom and volumes by 1.5% on average. Its competing phases and elements may have used any of our builds. Put on one zero, their energies agreed within 0.13 meV per atom in nine of ten, but about one magnetic run in fifty ended in another state."}, "notes": ["A learned potential took the relaxation's first steps, and DFT finished it. No distortion of lower symmetry was looked for, except any that an order of spins or orbitals brings, so the crystal may be unstable against one.", "The hull is built from a list of measured and predicted phases of these elements, in the same method. Most of those were relaxed by a learned potential and then loosely by DFT, which in a few left the potential's cell as it was.", "The states at the Fermi level are averaged over about 0.1 eV.", "A label such as Mg1 counts that element's sites, in the structure's order.", "The formation energy is relative to hcp Mg, α-Ga and fcc Al.", "The relaxed crystal is itself among the listed phases, one from the Materials Project."], "caution": "Some of these results are doubtful; see the notes after them.", "structure": {"cell": {"a": 6.256, "c": 10.157}, "sites": [["Mg", "2g", 0, 0, 0.2504], ["Mg", "3j", 0.8339, 0.1661, 0], ["Mg", "3k", 0.8335, 0.1665, 0.5], ["Mg", "6n", 0.4976, 0.5024, 0.2494], ["Ga", "1c", "1/3", "2/3", 0], ["Al", "1d", "1/3", "2/3", 0.5]], "relaxed_in": "r²SCAN", "before_relaxation": {"source": "a calculated one from the Materials Project", "space_group": "P-6m2", "cell": {"a": 6.272, "c": 10.303}, "sites": [["Mg", "2g", 0, 0, 0.2501], ["Mg", "3j", 0.8333, 0.1667, 0], ["Mg", "3k", 0.8333, 0.1667, 0.5], ["Mg", "6n", 0.4989, 0.5011, 0.2503], ["Ga", "1c", "1/3", "2/3", 0], ["Al", "1d", "1/3", "2/3", 0.5]]}}, "values": {"formation_energy_eV_per_atom": -0.005, "energy_above_hull_meV_per_atom": 29, "cohesive_energy_eV_per_atom": 1.9, "band_gap_eV": 0.0, "states_at_fermi_level_per_eV_per_atom": 0.37, "unenhanced_sommerfeld_coefficient_mJ_per_K2_per_mol_of_atoms": 0.86, "density_g_per_cm3": 2.11, "volume_Å3_per_atom": 21.51, "magnetic_order": "none", "dimensions_of_bonding": 3, "is_polar": false, "nearest_neighbours_Å": {"Mg–Mg": 3.08, "Mg–Ga": 3.1, "Mg–Al": 3.11}, "neighbours": {"Mg1": "12 Mg (3 at 3.11, 3 at 3.12 and 6 at 3.13 Å) [anticuboctahedron]", "Mg2": "10 Mg (8 at 3.12 and 2 at 3.14 Å) and 2 Ga at 3.13 Å [anticuboctahedron]", "Mg3": "10 Mg (2 at 3.11, 2 at 3.12 and 6 at 3.13 Å) and 2 Al at 3.13 Å [anticuboctahedron]", "Mg4": "10 Mg at 3.08 to 3.17 Å, 1 Ga at 3.10 Å and 1 Al at 3.11 Å [anticuboctahedron]", "Ga": "12 Mg (6 at 3.10 and 6 at 3.13 Å) [anticuboctahedron]", "Al": "12 Mg (6 at 3.11 and 6 at 3.13 Å) [anticuboctahedron]"}, "lowest_mixture_of_other_formulas": [{"formula": "Mg", "share_of_atoms": 0.625}, {"formula": "Mg5Ga2", "space_group": "Ibam", "share_of_atoms": 0.219, "formation_energy_eV_per_atom": -0.142, "structure_is_from": "the Materials Project"}, {"formula": "Mg3Al2", "space_group": "P4_132", "share_of_atoms": 0.156, "formation_energy_eV_per_atom": -0.018, "structure_is_from": "OQMD"}], "energy_above_that_mixture_meV_per_atom": 29}, "notes_on_the_results": {"notes": ["Learned potentials relaxed some other structures of this formula and put them higher, and DFT didn't calculate them, so one may still be lower. The nearest is in space group Amm2, and is estimated to lie about 5 meV per atom higher.", "No moments survive from a start with parallel spins."]}, "run_times": {"relaxation_and_ground_state": ["The learned potential PET-MAD, first guess at the structure, which DFT may not use (16 atoms): 17 s on 4 vCPUs (AMD EPYC).", "r²SCAN single point, 3 runs (16 atoms): from 13 s (144 k-points, light settings) to 27 s (144 k-points, spin-polarised, light settings) on 4 vCPUs (AMD EPYC), summing to 63 s.", "r²SCAN relaxation, 2 runs (16 atoms): 14 s (144 k-points, 6 steps) and 20 s (847 k-points, 4 steps) on 16 vCPUs (AMD EPYC).", "r²SCAN single point with band energies (16 atoms, 196 k-points, bands at 88 k-points): 15 s on 16 vCPUs (AMD EPYC).", "Together these used 18 vCPU-minutes."]}}